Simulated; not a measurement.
{"formula": "MgIn2GeN4", "space_group": "I-42m", "property": "orbital make-up of the electronic states", "method": {"name": "r²SCAN, with Löwdin's projections of the states", "program": "our DFT code", "known_error": "In our tests on 61 crystals, our DFT code and VASP agreed within 0.05 eV on a centre and 1 point on a share nine times in ten, but another choice of orbitals often changes a share by 10 to 60% of itself, and typically moves a centre by 0.1 eV, or by 0.3 for an early metal's d and 0.7 for a metal's p."}, "notes": ["Our DFT code projects the states on free atoms' orbitals, made orthogonal by Löwdin's method, and our own script averages over energy, so counts and shares are approximate.", "A shell's centre is the mean energy of the middle 80% of its filled states, over all its element's atoms, and its marks are the means around their 10% and 90% points. Its count includes its share of the bonds, so a formally empty shell has one too.", "What a shell has below the lowest energy that is counted, as in the 2s bands of N, O and F, is left out, so its count can be short.", "Energies are from the valence-band top, and states are counted down to −12 eV, or −17 for In 5s and Ge 4s. A shell may have gaps between its marks, so its centre is a mean and needn't be a level. Weight in a distant band can pull a mark far out, and the centre too.", "The shares of the highest filled and the lowest empty state are means over any states that are degenerate with them. Those within 0.3 eV can differ, since a flatter band nearby can outweigh that state.", "These states are calculated without spin–orbit coupling, which would split In 5p.", "The remaining notes are on the crystal's structure and ground state.", "The gap in r²SCAN is typically 20 to 30% too narrow, by our tests."], "caution": "Some of these results are doubtful; see the notes after them.", "values": {"filled_shells": {"In 5s": {"electrons_per_atom": 0.8, "centre_eV": -5.84, "lower_mark_eV": -14.4, "upper_mark_eV": -2.6}, "In 5p": {"electrons_per_atom": 1.0, "centre_eV": -2.84, "lower_mark_eV": -7.1, "upper_mark_eV": -0.8}, "Ge 4s": {"electrons_per_atom": 1.0, "centre_eV": -9.86, "lower_mark_eV": -15.9, "upper_mark_eV": -5.5}, "Ge 4p": {"electrons_per_atom": 1.3, "centre_eV": -3.75, "lower_mark_eV": -8.0, "upper_mark_eV": -2.0}, "N 2p": {"electrons_per_atom": 4.4, "centre_eV": -2.2, "lower_mark_eV": -5.2, "upper_mark_eV": -0.5}}, "shares_within_0.3_eV_of_the_valence_band_top_percent": {"N 2p": 92, "In 5p": 3, "the rest": 5}, "shares_within_0.3_eV_of_the_conduction_band_bottom_percent": {"In 5s": 27, "N 2p": 15, "Ge 4s": 5, "In 5p": 2, "the rest": 51}, "shares_of_the_highest_filled_state_percent": {"N 2p": 94, "In 5p": 2, "the rest": 4}, "shares_of_the_lowest_empty_state_percent": {"In 5s": 30, "N 2p": 6, "Ge 4s": 6, "the rest": 58}}, "structure": {"cell": {"a": 4.838, "c": 9.295}, "sites": [["Mg", "2a", 0, 0, 0], ["In", "4d", 0, 0.5, 0.25], ["Ge", "2b", 0, 0, 0.5], ["N", "8i", 0.2295, 0.2295, 0.3891]], "relaxed_in": "r²SCAN", "starting_structure": "a calculated one from the Alexandria database"}, "ground_state": {"method": "r²SCAN", "program": "our DFT code", "energy_above_hull_meV_per_atom": 40, "magnetic_order": "none"}, "notes_on_the_results": {"notes": ["The rest of the states lies in shells that aren't named, such as most elements' outer s, or in no orbital, as between the atoms. At the conduction-band bottom it is so large that the named shells are a poor description. Most metals' empty p shells aren't projected on, so their neighbours' counts and shares take in part of that weight."]}, "run_times": {"this_property": ["Our DFT code, r²SCAN single point with density of states (8 atoms, 6×6×6 k-mesh, 13×13×13 k-mesh for the density of states): 11 s on 16 vCPUs (AMD EPYC)."]}}